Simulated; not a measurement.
{"step": "Co(iPr-dad)* → Co* + iPr-dad*", "abbreviations": {"iPr-dad": "1,4-diisopropyl-1,4-diazabutadiene, C8H16N2"}, "face": "CoSi(100)", "about": "Part of a network of reactions for the thermal atomic layer deposition of CoSi on itself. The slab was cut from the crystal at rev-vdW-DF2's lattice (a = 4.419 Å), and is 7.5 Å thick, with its lowest 50% of atoms held and Co and Si outermost. In rev-vdW-DF2 it had the lowest surface energy, by only 1 to 3%, of 29 endings of 6 low-index faces that aren't polar, each in its smallest cell, at chemical potentials midway between those of the film's equilibria with its two neighbouring solids. In rev-vdW-DF2's tests of this slab with Cl, CO and an adatom, a finer k-mesh than the energies' moved an energy of adsorption by up to 0.008 eV (0.5%), a wider cell (where the site was the same) by 0.005 eV (0.3%), and more held layers by 0.01 eV (0.7%), where the percentages are of those energies' mean size. The clean slab has no moment in rev-vdW-DF2, but r²SCAN+rVV10 has a magnetic state that is 20 meV an atom lower, which isn't used.", "method": "Plane-wave PAW DFT in our DFT code. rev-vdW-DF2 made the structures and vibrations, from starts that learned potentials proposed, and r²SCAN+rVV10, optB88-vdW and RPBE are single points on those structures. optB88-vdW is close kin to rev-vdW-DF2, so their agreement shows little, and RPBE has no dispersion, so it binds large fragments too weakly. A star marks what is adsorbed. Each fragment is alone in its cell on a clean face, where a film that grows is crowded and rough. Energies are electronic, with no zero-point energy unless they say so. The slab is Co64Si64, with its lowest 64 atoms held, in a cell of 1.56 nm² by 25 Å, with a dipole correction. Its k-mesh is 2×2 shifted for structures and 2×2 shifted for energies, which are extrapolated from a Gaussian smearing of 0.2 eV. Each energy had a search for lower electronic states. rev-vdW-DF2's also tested for a magnet, and the other methods have spin only where it found one. Wavenumbers are with the slab held still, so by the reduced mass the stretch of a bond to one of its atoms is too low, by up to about half where that atom is much the lighter. Reactants and products are each at their lowest found, and apart, from runs that aren't among those timed here. Atoms count as bonded within 1.22 times the sum of their covalent radii plus 0.1 Å, and hollows of different stacking aren't told apart.", "search": "The learned potential PET-MAD began 32 scans, and refined the lowest, which it also tried at 24 other places. Another learned potential climbed from 32 copies of the lowest tops. DFT tried 3 of the lowest paths, and a lower one may exist. Moves between sites and conformers are taken to be faster than the step. One calculator jumped between all these structures, which is the likely cause of any warning on its trajectory's energy.", "known_errors": ["Against 15 barriers of small molecules on Ru, Rh, Ir and NiAl, derived from measurements (three are those of functionals that match molecular beams, one of them RPBE), the mean absolute error was 0.41 eV (46% of the mean size) in rev-vdW-DF2, 0.50 (55%) in r²SCAN+rVV10, 0.35 (39%) in optB88-vdW and 0.16 (18%) in RPBE. On average rev-vdW-DF2 put the 7 from the gas 0.56 eV (77%) too low, the 5 splittings on the surface 0.29 eV (31%) too low and the 3 recombinations 0.28 eV (22%) too high. In rev-vdW-DF2, 29 differences between them of over 0.2 eV (0.87 on average) were 58% off, and 86% had the right sign. So rev-vdW-DF2 missed our pass mark (0.2 eV and 25%, with differences under 50% off and 85% right in sign). RPBE met it. Trends between faces are barely tested. No measured case had a halogen, a precursor or a large ligand, or was on Mo or a silicide.", "In all 26 whole reactions that were checked against tabulated enthalpies (of metal halides, carbonyls and RuO₄), all four methods put the way from the gaseous precursor to the film too far uphill, by a mean 1.6 to 1.9 eV a molecule (47% to 57% of the mean size). Their spread doesn't show this error, and how it's shared among the steps is unknown.", "A random 162 steps were searched again on PET-MAD alone, about three times as hard and from another seed. In rev-vdW-DF2 its top was over 0.1 eV lower (about 14% of a typical barrier) in 24, and that much higher in 11. Only 10 of the lower ones were converged saddles that lead to the products, and those were at most 0.5 eV lower.", "As a test of the program alone, VASP made r²SCAN+rVV10 single points on the same structures for 1099 steps of smaller fragments without spin. Its barriers differed from our DFT code's by a mean 0.004 eV (0.6% of their mean size), and by at most 0.03."], "outcome": "The top is a saddle that was converged on DFT's forces, with a negative curvature along its mode. DFT relaxations from its two sides gave the structures before and after it. Those could stop at 0.05 eV/Å, so either may be a shelf and no true minimum.", "top_above_the_reactants_eV": {"rev-vdW-DF2": 1.78, "r²SCAN+rVV10": 2.03, "optB88-vdW": 1.78, "RPBE": 1.76, "range": "0.27 eV, 15% of their mean size (0.25 eV without RPBE)"}, "reaction_energy_eV": {"rev-vdW-DF2": 0.78, "r²SCAN+rVV10": 0.83, "optB88-vdW": 0.86, "RPBE": 0.81, "range": "0.08 eV, 10% of their mean size (0.08 eV without RPBE)", "signs": "agree"}, "rates": {"about": "By transition-state theory, at kT/h over the highest in free energy of the top and the two sides, with no tunnelling, diffusion or count of equivalent paths. Where two fragments meet, a constant is per site, and is to be multiplied by both coverages. The adsorbate's atoms vibrate harmonically on a rigid slab, with imaginary modes and those under 50 cm⁻¹ raised to that, which understates the entropy of what is loosely bound.", "°C": [200, 300, 400], "forward": {"rev-vdW-DF2_zero_point_change_to_the_top_eV": -0.05, "rev-vdW-DF2_prefactor_over_the_top_at_300_°C_per_s": "1.1e+13", "log10_rate_constant_per_s": {"rev-vdW-DF2": [-5.5, -2.2, 0.1], "r²SCAN+rVV10": [-8.2, -4.4, -1.8], "optB88-vdW": [-5.5, -2.2, 0.1], "RPBE": [-5.2, -2.0, 0.3], "range": [3.0, 2.4, 2.1], "range_without_RPBE": [2.7, 2.2, 1.9]}}, "backward": {"rev-vdW-DF2_zero_point_change_to_the_top_eV": -0.01, "rev-vdW-DF2_prefactor_over_the_top_at_300_°C_per_s": "3.0e+12", "log10_rate_constant_per_s": {"rev-vdW-DF2": [1.9, 3.8, 5.1], "r²SCAN+rVV10": [-0.3, 2.0, 3.6], "optB88-vdW": [2.8, 4.5, 5.7], "RPBE": [2.5, 4.2, 5.5], "range": [3.1, 2.5, 2.1], "range_without_RPBE": [3.1, 2.5, 2.1]}}}, "in_rev-vdW-DF2": {"apart": {"Co(iPr-dad)*": "Co to 3 Co and 2 Si; N to 1 Co; N to 1 Co and 1 Si", "Co*": "Co to 3 Co and 2 Si", "iPr-dad*": "N to 1 Si; C to 1 Co and 1 Si; C to 1 Co; N to 1 Co and 1 Si"}, "along_the_path": {"before": {"eV_against_the_top_on_the_structures_mesh": -0.5, "parting_Co1–N17_Å": 1.95, "bonded": "Co to 3 Co and 1 Si; N to 1 Co and 1 Si; C to 1 Co; N to 1 Co"}, "top": {"eV_against_the_top_on_the_structures_mesh": 0.0, "parting_Co1–N17_Å": 3.2, "bonded": "Co to 2 Co and 3 Si; N to 1 Co and 1 Si; C to 1 Co; N to 1 Co"}, "after": {"eV_against_the_top_on_the_structures_mesh": -0.07, "parting_Co1–N17_Å": 3.71, "bonded": "Co to 2 Co and 2 Si; N to 1 Co and 1 Si; C to 1 Co; N to 1 Co"}}, "at_the_top": {"bonds_to_the_slab_Å": {"Co1–Si(s)": [2.27, 2.29, 2.84], "Co1–Co(s)": [2.27, 2.41], "N12–Si(s)": [1.93], "N12–Co(s)": [1.95], "C13–Co(s)": [2.03], "N17–Co(s)": [1.92]}, "own_bonds_Å": {"C2–C6": 1.52, "C6–C8": 1.52, "C6–N12": 1.5, "N12–C13": 1.41, "C13–C15": 1.51, "C15–N17": 1.31, "N17–C18": 1.5, "C18–C20": 1.53, "C18–C24": 1.53}, "bader_charge_e": -0.94, "bader_charges_e": {"Co1": -0.11, "C2": 0.02, "C6": 0.32, "C8": 0.01, "N12": -1.26, "C13": 0.2, "C15": 0.51, "N17": -1.07, "C18": 0.31, "C20": 0.03, "C24": 0.01}, "work_function_eV": {"clean": 4.79, "with_it": 3.8}, "d_band_centre_of_the_bonded_atoms_when_clean_eV": -1.12, "moment_of_the_cell_μB": 1.79, "largest_move_of_a_slab_atom_Å": 0.36, "wavenumbers_cm-1": "53i 63 73 75 90 103 114 124 165 177 207 209 219 227 237 246 252 271 326 369 389 410 447 464 493 542 567 608 748 782 818 887 898 901 913 924 930 956 984 1090 1096 1107 1114 1144 1147 1166 1258 1281 1299 1301 1327 1337 1347 1350 1361 1367 1417 1422 1425 1430 1437 1440 1446 1449 1488 2871 2903 2922 2929 2932 2934 2935 2958 2991 2999 3001 3003 3009 3010 3011 3015", "structure_Å": "Co1 0.00 0.00 1.06; C2 5.25 0.82 3.07; H3 5.56 1.22 4.05; H4 5.58 -0.22 3.00; H5 5.76 1.39 2.28; C6 3.73 0.96 2.93; H7 3.25 0.44 3.78; C8 3.28 2.41 2.98; H9 3.76 3.01 2.19; H10 2.19 2.50 2.85; H11 3.56 2.84 3.95; N12 3.20 0.24 1.73; C13 3.15 -1.17 1.78; H14 3.92 -1.62 2.43; C15 1.82 -1.73 2.23; H16 1.55 -1.29 3.21; N17 1.22 -2.84 1.88; C18 0.35 -3.51 2.90; H19 -0.37 -4.10 2.31; C20 1.23 -4.47 3.71; H21 1.77 -5.16 3.04; H22 0.60 -5.07 4.38; H23 1.96 -3.92 4.31; C24 -0.44 -2.56 3.80; H25 -1.19 -3.15 4.35; H26 -0.98 -1.81 3.20; H27 0.18 -2.05 4.54; Co(s) 0.50 -0.97 -0.93; Si(s) -0.62 1.36 -0.65; Si(s) 2.01 0.81 0.33; Si(s) -1.10 -2.39 0.00; Co(s) -2.13 -0.29 -0.03; Co(s) 4.09 -0.45 0.13; Co(s) 1.10 -3.47 0.07"}}, "notes": ["Whatever has over nine atoms other than H is in a wider cell than the rest. Each energy is taken against its own cell's clean slab."], "doubts": ["Some of these results are doubtful; see the notes after them."], "notes_on_the_results": {"doubts": ["Co(iPr-dad)* has a moment, but r²SCAN+rVV10 would make the whole slab a magnet. So that method ran without spin, and its energy includes rev-vdW-DF2's change with spin, of -0.02 eV.", "Co* has a moment, but r²SCAN+rVV10 would make the whole slab a magnet. So that method ran without spin, and its energy includes rev-vdW-DF2's change with spin, of -0.08 eV.", "iPr-dad* has a moment, but r²SCAN+rVV10 would make the whole slab a magnet. So that method ran without spin, and its energy includes rev-vdW-DF2's change with spin, of -0.00 eV.", "The top has a moment, but r²SCAN+rVV10 would make the whole slab a magnet. So that method ran without spin, and its energy includes rev-vdW-DF2's change with spin, of -0.10 eV."]}, "run_times": ["a search for a fragment's poses with the learned potential PET-MAD (155 atoms): 1,173 s on 16 vCPUs (AMD EPYC).", "a search for a step's saddles with the learned potential PET-MAD (155 atoms): 6,271 s on 16 vCPUs (Intel Xeon).", "rev-vdW-DF2 search for a saddle and its ends in our DFT code, with the learned potential PET-MAD choosing the steps, 2 runs (155 atoms): 4,273 to 8,963 s each on 16 vCPUs (AMD EPYC, Intel Xeon).", "rev-vdW-DF2 relaxation of a slab in our DFT code (128 atoms): 64 s on 16 vCPUs (AMD EPYC).", "rev-vdW-DF2 single point on a slab in our DFT code, with a search for lower electronic states, 4 runs (128 to 155 atoms): 54 to 1,913 s each on 16 vCPUs (AMD EPYC, Intel Xeon).", "r²SCAN+rVV10 single point on a slab in our DFT code, with a search for lower electronic states, 2 runs (128 to 155 atoms): 196 to 411 s each on 16 vCPUs (AMD EPYC, Intel Xeon).", "optB88-vdW single point on a slab in our DFT code, with a search for lower electronic states, 2 runs (128 to 155 atoms): 63 to 700 s each on 16 vCPUs (AMD EPYC).", "RPBE single point on a slab in our DFT code, with a search for lower electronic states, 2 runs (128 to 155 atoms): 44 to 1,240 s each on 16 vCPUs (AMD EPYC, Intel Xeon).", "searches for saddles and their ends with a learned potential, and not DFT (155 atoms): 15 s on one shared H100.", "rev-vdW-DF2 force constants of an adsorbate by finite differences in our DFT code, 5 runs (155 atoms): 1,718 to 2,813 s each on 16 vCPUs (AMD EPYC, Intel Xeon)."]}